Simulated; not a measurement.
{"material": "amorphous AlN", "defect": "Nb in place of Al", "method": "These results are calculated by density functional theory, in the hybrid HSE06 unless a key names another functional. The film is modelled by 6 periodic cells, with no surface, which were chosen from 12 for a low energy and a wide gap. First the learned potential PET-MAD-S 1.6 quenched them from the melt at about 100 K/ps, with springs to keep hot anions from pairing. r²SCAN then aged each by keeping whichever of over 100 local disturbances lowered it, and r²SCAN+rVV10 relaxed it to zero stress. Plain r²SCAN then relaxed its atoms once more. Each site is a random Al atom of a cell. The film only relaxes about the defect, and isn't melted or annealed with it, so an impurity that was there during growth may be bonded otherwise. Our plane-wave PAW DFT code relaxed each charge at fixed volume and spin, first in r²SCAN (500 eV) from distorted starts and from the neighbouring charges' structures, and then in HSE06 (450 eV) from the best of those, at the k-point (¼, ¼, ¼), with Γ too for the band edges. Spin–orbit coupling and zero-point motion are left out. Charged cells have Kumagai and Oba's correction, and vertical levels that of Gake et al., both in our own code, with the film's dielectric constants from perturbation theory in r²SCAN, at Γ in one to three of its cells.", "known_error": "In our tests, mostly on vacancies, H and main-group guests in oxides and nitrides, a site's thermodynamic level in HSE06 moved by 0.05 eV in VASP at the same structures (root mean square), by 0.2 in a cell four times as large, and by 0.2 with 60% more starts, which moved a mean of six sites by 0.1. Most hardly moved, and a few by 1 eV or more. Those starts moved HSE06's vertical levels by 0.4 eV, and formation energies in both HSE06 and r²SCAN by 0.2, apart from two sites in Si₃N₄. Where we compared them, HSE06's gaps of such cells lay from about 1.5 eV under measured ones (SiO₂ and AlN) to about 1 over (Nb₂O₅), so whether a level near an edge is in a real film's gap isn't settled.", "check_against_measurements": "We found no measured level of an identified defect in an amorphous nitride. In HSE06, eleven vertical levels in amorphous oxides were 0.9 eV from measured absorption, photoemission and detrapping energies (root mean square), which misses our bar of 0.6, though an absorption also has the attraction that these leave out. The error in a change was 1.2 eV, against 2.1 for predicting none. HSE06's thermodynamic levels in two silicate glasses failed against redox potentials in melts: under 80% of pairs were in order, and changes were worse than predicting none. A melt compensates each charge and these cells don't, and the errors follow the defect's charge, by about 1 eV for each unit.", "definitions": "A level is the Fermi level at which two relaxed charges are equal in energy, whatever barrier lies between them. A vertical level keeps the atoms of its first charge, and has no attraction between electron and hole. Each method's edges are its own highest filled and lowest empty levels of the same cell with nothing added. They can be tail states, and they and the film's own traps can lie on the miscoordinated atoms that a fast quench leaves. U is the level at which a charge gains an electron less that at which it loses one. It is given only at sites where every carrier is on or beside the defect, and the spin on the Nb changes in both steps with no bond between anions made or broken, so its mean needn't be the difference of the mean levels. A carrier counts as spread if under about half of it lies in a sphere of 15 atoms' volume. So small a cell can't hold a shallow, hydrogen-like state. A state with no unpaired electron is spin-restricted. Each method has its own state of each charge, which is the lowest that it found, except that one with a spread carrier has to be 0.7 eV lower to count, and one with a carrier trapped elsewhere 0.5 eV. Charges that weren't tried can be lower, as the film itself can trap further carriers. A bond is any contact within 0.45 Å of the covalent radii's sum that no third atom bridges at over 80°. Formation energies have the Fermi level at the method's own valence edge, and exchange atoms with bcc Nb and fcc Al. They leave out what the glass itself gained, where undoing the defect shows a gain. If the Nb held all the change, its formal valence would be the charge plus 3.", "charges_tried": ["+2", "+1", "0", "−1"], "sites": 6, "levels": [{"charges": "+2/+1", "above_valence_edge_in_hse06_ev": {"mean": 1.59, "standard_deviation": 0.4, "sites": 6}, "below_conduction_edge_in_hse06_ev": {"mean": 1.92, "standard_deviation": 0.51, "sites": 6}, "above_valence_edge_by_site_in_hse06_ev": [1.17, 1.62, 1.91, 1.04, 1.91, 1.91], "above_valence_edge_in_r2scan_ev": {"mean": 1.08, "standard_deviation": 0.39, "sites": 6}}, {"charges": "+1/0", "above_valence_edge_in_hse06_ev": {"mean": 2.48, "standard_deviation": 0.12, "sites": 6}, "below_conduction_edge_in_hse06_ev": {"mean": 1.03, "standard_deviation": 0.18, "sites": 6}, "above_valence_edge_by_site_in_hse06_ev": [2.52, 2.43, 2.4, 2.35, 2.49, 2.69], "above_valence_edge_in_r2scan_ev": {"mean": 1.95, "standard_deviation": 0.13, "sites": 6}}, {"charges": "0/−1", "above_valence_edge_in_hse06_ev": {"mean": 3.34, "standard_deviation": 0.32, "sites": 6}, "below_conduction_edge_in_hse06_ev": {"mean": 0.18, "standard_deviation": 0.31, "sites": 6}, "above_valence_edge_by_site_in_hse06_ev": [3.67, 3.56, 3.43, 3.16, 3.42, 2.79], "above_valence_edge_in_r2scan_ev": {"mean": 2.72, "standard_deviation": 0.31, "sites": 6}, "notes_on_hse06": ["At 3 of the 6 sites it lies above the conduction edge, so charge −1 is at best metastable."]}], "vertical_levels": [{"from_charge": "+2", "to_charge": "+1", "above_valence_edge_in_hse06_ev": {"mean": 2.55, "standard_deviation": 0.46, "sites": 6}, "below_conduction_edge_in_hse06_ev": {"mean": 0.96, "standard_deviation": 0.57, "sites": 6}, "above_valence_edge_by_site_in_hse06_ev": [2.03, 2.53, 2.75, 1.99, 2.95, 3.07]}, {"from_charge": "+1", "to_charge": "+2", "above_valence_edge_in_hse06_ev": {"mean": 0.6, "standard_deviation": 0.19, "sites": 6}, "below_conduction_edge_in_hse06_ev": {"mean": 2.92, "standard_deviation": 0.3, "sites": 6}, "above_valence_edge_by_site_in_hse06_ev": [0.44, 0.78, 0.58, 0.32, 0.73, 0.77]}, {"from_charge": "+1", "to_charge": "0", "above_valence_edge_in_hse06_ev": {"mean": 3.27, "standard_deviation": 0.19, "sites": 6}, "below_conduction_edge_in_hse06_ev": {"mean": 0.25, "standard_deviation": 0.23, "sites": 6}, "above_valence_edge_by_site_in_hse06_ev": [3.29, 3.17, 3.2, 3.16, 3.15, 3.64], "notes_on_hse06": ["At 1 of the 6 sites it lies within the conduction band."]}, {"from_charge": "0", "to_charge": "+1", "above_valence_edge_in_hse06_ev": {"mean": 1.67, "standard_deviation": 0.12, "sites": 6}, "below_conduction_edge_in_hse06_ev": {"mean": 1.85, "standard_deviation": 0.18, "sites": 6}, "above_valence_edge_by_site_in_hse06_ev": [1.73, 1.74, 1.61, 1.54, 1.83, 1.56]}, {"from_charge": "0", "to_charge": "−1", "above_valence_edge_in_hse06_ev": {"mean": 4.38, "sites": 1}, "below_conduction_edge_in_hse06_ev": {"mean": -0.66, "sites": 1}, "above_valence_edge_by_site_in_hse06_ev": [4.38, null, null, null, null, null], "notes_on_hse06": ["At 1 of the 6 sites it lies within the conduction band.", "At 5 of the 6 sites there is no value, as a carrier lay away from the defect, the orbital nearest the gap wasn't the defect's, the changed state wasn't found on it, or a calculation failed. The mean leaves such sites out."]}, {"from_charge": "−1", "to_charge": "0", "above_valence_edge_in_hse06_ev": {"mean": 2.32, "standard_deviation": 0.39, "sites": 5}, "below_conduction_edge_in_hse06_ev": {"mean": 1.22, "standard_deviation": 0.33, "sites": 5}, "above_valence_edge_by_site_in_hse06_ev": [2.91, 2.4, 2.37, 2.04, null, 1.91], "notes_on_hse06": ["At 1 of the 6 sites there is no value, as a carrier lay away from the defect, the orbital nearest the gap wasn't the defect's, the changed state wasn't found on it, or a calculation failed. The mean leaves such sites out."]}], "u_by_charge_in_hse06_ev": {"+1": {"mean": 0.89, "standard_deviation": 0.36, "sites": 6}, "0": {"mean": 0.86, "standard_deviation": 0.39, "sites": 6}}, "states_in_hse06": [{"charge": "+2", "sites_where_it_is_the_lowest_of_the_charges_tried_somewhere_in_the_gap": 6, "sites_by_unpaired_electrons": {"0": 6}, "bonds_of_the_added_Nb": {"N": {"mean_number": 4.5, "mean_length_angstrom": 2.04}, "Al": {"mean_number": 0.2, "mean_length_angstrom": 3.01}}, "formation_energy_in_r2scan_ev": {"mean": -0.27, "standard_deviation": 0.63, "sites": 6}}, {"charge": "+1", "sites_by_where_its_carriers_lie": {"on or beside the defect": 6}, "sites_where_it_is_the_lowest_of_the_charges_tried_somewhere_in_the_gap": 6, "sites_by_unpaired_electrons": {"1": 6}, "sites_by_element_with_most_spin": {"Nb": 6}, "spin_on_the_added_Nb_where_the_state_has_unpaired_electrons": {"mean": 0.75, "standard_deviation": 0.02, "sites": 6}, "bonds_of_the_added_Nb": {"N": {"mean_number": 4.7, "mean_length_angstrom": 2.14}, "Al": {"mean_number": 0.2, "mean_length_angstrom": 2.88}}, "formation_energy_in_r2scan_ev": {"mean": 0.81, "standard_deviation": 0.42, "sites": 6}}, {"charge": "0", "sites_by_where_its_carriers_lie": {"on or beside the defect": 6}, "sites_where_it_is_the_lowest_of_the_charges_tried_somewhere_in_the_gap": 6, "sites_by_unpaired_electrons": {"2": 5, "0": 1}, "sites_by_element_with_most_spin": {"Nb": 5}, "spin_on_the_added_Nb_where_the_state_has_unpaired_electrons": {"mean": 1.44, "standard_deviation": 0.03, "sites": 5}, "bonds_of_the_added_Nb": {"N": {"mean_number": 4.8, "mean_length_angstrom": 2.23}, "Al": {"mean_number": 0.2, "mean_length_angstrom": 2.69}}, "formation_energy_in_r2scan_ev": {"mean": 2.76, "standard_deviation": 0.44, "sites": 6}}, {"charge": "−1", "sites_by_where_its_carriers_lie": {"on or beside the defect": 6}, "sites_where_it_is_the_lowest_of_the_charges_tried_somewhere_in_the_gap": 3, "sites_by_unpaired_electrons": {"1": 6}, "sites_by_element_with_most_spin": {"Nb": 6}, "spin_on_the_added_Nb_where_the_state_has_unpaired_electrons": {"mean": 0.8, "standard_deviation": 0.07, "sites": 6}, "bonds_of_the_added_Nb": {"N": {"mean_number": 4.5, "mean_length_angstrom": 2.24}, "Al": {"mean_number": 0.5, "mean_length_angstrom": 2.62}}, "formation_energy_in_r2scan_ev": {"mean": 5.48, "standard_deviation": 0.24, "sites": 6}}], "film": {"cells": 6, "atoms_in_a_cell": {"Al": 54, "N": 54}, "atoms_of_all_its_cells_by_number_of_bonds_in_r2scan": {"Al": {"3": 6, "4": 301, "5": 17}, "N": {"3": 14, "4": 291, "5": 19}}, "density_in_r2scan_rvv10_g_per_cm3": 3.12, "static_dielectric_constant_in_r2scan": 9.81, "electronic_dielectric_constant_in_r2scan": 4.37, "gap_in_hse06_ev": 3.52, "gap_in_r2scan_ev": 2.77, "cells_found_to_trap_one_hole_stably_with_nothing_added_in_hse06": "6 of 6", "level_of_that_hole_above_valence_edge_in_hse06_ev": {"mean": 0.6, "standard_deviation": 0.09, "sites": 6}, "cells_found_to_trap_one_electron_stably_with_nothing_added_in_hse06": "5 of 6", "level_of_that_electron_above_valence_edge_in_hse06_ev": {"mean": 3.32, "standard_deviation": 0.23, "sites": 6}}, "run_times": ["a batch of r²SCAN relaxations in our DFT code, 113 runs (108 atoms): 9 to 705 s each on 16 vCPUs (AMD EPYC, Intel Xeon).", "a batch of r²SCAN single points in our DFT code, 6 runs (108 atoms): 7 to 10 s each on 16 vCPUs (AMD EPYC).", "a batch of HSE06 relaxations in our DFT code, 37 runs (108 atoms): 35 to 739 s each on 16 vCPUs (AMD EPYC).", "a batch of HSE06 single points in our DFT code, 12 runs (108 atoms): 16 to 639 s each on 16 vCPUs (AMD EPYC)."]}